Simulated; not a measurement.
{"formula": "Ba2Ca(HPO4)2(H2PO4)2", "space_group": "P2_1/c", "property": "surface energy and band edges", "of": {"face": "(0 1 1)", "termination": "H (out of BaHO2), with BaO2 (out of BaHO2) at 0.41 Å and HO at 0.76 Å beneath it as cut"}, "method": {"name": "r²SCAN on a slab, with HSE06 for the band edges that are marked so", "program": "dft", "known_error": "In our tests on ten faces, ionisation energies were on average 0.4 eV off in HSE06 and 0.8 in r²SCAN, and up to 1.1 and 1.7 too low (MgO), and seven faces' affinities 0.3 and 0.4 eV off on average, and up to 0.9 and 1.2; the surface energy is untested."}, "notes": ["The band edges are the crystal's own, and leave out the face's states in the gap.", "The cut isn't flat, but goes round some atoms.", "The slab is bare and stoichiometric. A learned potential (PET-OMat) chose its cut and starting positions, from which r²SCAN relaxed it, with its middle held. A reconstruction may have been missed.", "The remaining notes are on the crystal's structure and ground state.", "The gap in r²SCAN is typically 20 to 30% too narrow, by our tests."], "caution": "Some of these results are doubtful; see the notes after them.", "values": {"surface_energy_J_per_m2": 0.38, "ionisation_energy_eV": 6.68, "electron_affinity_eV": 0.38, "ionisation_energy_hse06_eV": 7.5, "electron_affinity_hse06_eV": 0.08, "gap_at_face_eV": 5.68, "filled_surface_states_above_valence_top_eV": 0.12, "empty_surface_states_below_conduction_bottom_eV": 0.5, "tensile_surface_stress_averaged_over_directions_N_per_m": 0.4, "outer_atoms_move_out_from_slab_middle_A": {"H": 0.02}}, "structure": {"cell": {"a": 5.496, "b": 10.204, "c": 12.369, "beta": 100.5}, "sites": [["Ba", "4e", 0.1383, 0.1552, 0.3227], ["Ca", "2a", 0, 0, 0], ["H", "4e", 0.2964, 0.5344, 0.0645], ["H", "4e", 0.3847, 0.6737, 0.757], ["H", "4e", 0.4367, 0.1844, 0.063], ["P", "4e", 0.2361, 0.6943, 0.9457], ["P", "4e", 0.414, 0.0071, 0.7984], ["O", "4e", 0.0749, 0.7278, 0.5087], ["O", "4e", 0.1613, 0.6941, 0.822], ["O", "4e", 0.1812, 0.0078, 0.8476], ["O", "4e", 0.2425, 0.5458, 0.9818], ["O", "4e", 0.3614, 0.0562, 0.1279], ["O", "4e", 0.374, 0.5604, 0.1861], ["O", "4e", 0.4732, 0.1578, 0.782], ["O", "4e", 0.4828, 0.2378, 0.5209]], "relaxed_in": "r²SCAN", "starting_structure": "a measured one from the Crystallography Open Database", "slab": {"atoms": 174, "thickness_A": 23.5, "surface_cell": {"a": 5.5, "b": 16.04, "gamma": 81.9}}}, "ground_state": {"method": "r²SCAN", "program": "dft", "energy_above_hull_meV_per_atom": 0, "magnetic_order": "none"}, "notes_on_the_results": {"notes": ["Relaxing moves H atoms by up to 1.4 Å, so the values are of a face that has rearranged, and may no longer end as it was cut.", "The lowest of the face's empty states lies only 0.87 eV under the vacuum level, and so may reach well outside the face.", "The gap is wider than any in our tests, so the band edges may be off by more than in those.", "The cut breaks 9.2 Ba–O (2.76 to 2.94 Å) bonds per nm², besides 2.3 H–O (1.51 Å) contacts and 2.3 H···O (1.60 Å) hydrogen bonds, for the two new faces together.", "Another cut of this face gives 0.42 J/m²."]}, "run_times": {"this_property": ["The learned potential PET-OMat, first guess at the structure, which DFT may not use (58 atoms): 15 s on 4 vCPUs (AMD EPYC).", "The learned potential PET-OMat, screening and relaxations of candidate slabs, 4 runs: from 7.0 min (at most 128 atoms, 1 face) to 25 min (at most 200 atoms, 7 faces) on 16 vCPUs, summing to 58 min.", "r²SCAN relaxation in a fixed cell, 8 runs (cell with vacuum): from 31 s (58 atoms, 6 k-points, 7 steps) to 88 s (174 atoms, 3 k-points, 10 steps) on 16 vCPUs (AMD EPYC), summing to 7.3 min.", "r²SCAN single point, 13 runs: from 17 s (58 atoms, 32 k-points) to 96 s (174 atoms, 8 k-points, cell with vacuum) on 16 vCPUs, summing to 8.4 min.", "r²SCAN single point (58 atoms, 3 k-points, cell with vacuum): 34 s on 4 vCPUs (Intel Xeon).", "r²SCAN single point with band energies, 5 runs: from 8 s (58 atoms, 12 k-points, bands at 1 k-point) to 4.2 min (174 atoms, 8 k-points, bands at 22 k-points, cell with vacuum) on 16 vCPUs (AMD EPYC), summing to 12 min.", "r²SCAN single point with band energies (58 atoms, 8 k-points, bands at 1 k-point): 36 s on 4 vCPUs (Intel Xeon).", "HSE06 single point with band energies (58 atoms, 8 k-points, bands at 1 k-point): 28 s on 32 vCPUs (Intel Xeon).", "HSE06 single point, 3 runs (3 k-points, cell with vacuum): from 47 s (58 atoms) to 2.1 min (116 atoms) on 16 vCPUs (AMD EPYC), summing to 5.0 min.", "Together these used 25 vCPU-hours.", "These runs were for 4 cuts of its faces together."]}}